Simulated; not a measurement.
{"formula": "Nd5Ru19P12", "space_group": "P-62m", "property": "plasma frequency and Fermi velocity", "method": {"name": "r²SCAN", "program": "Our DFT code and BoltzTraP2 26.3.1", "known_error": "In our tests on 28 metals, its plasma frequencies missed the measured ones by 13% in the median and were mostly too high, most of all in the magnets Fe and FeSn, at 1.7 and 2.6 times the measured."}, "notes": ["BoltzTraP2 interpolated the bands from 120 irreducible k-points. The sums over the Fermi surface are at 300 K, without spin–orbit coupling. The plasma frequency is Drude's, unscreened. All electrons are taken to have one mean free path λ, which isn't calculated. Correlations that make electrons heavier are left out.", "The remaining notes are on the crystal's structure and ground state.", "Nd is calculated as trivalent, with its 4f electrons held in the core, so their moment and levels are left out. Its PAW file is pslibrary's, regenerated with an added f projector that was set by agreement with VASP."], "values": {"plasma_frequency_eV": 1.98, "rms_fermi_velocity_1e5_m_per_s": 2.3, "resistivity_times_mean_free_path_1e-16_ohm_m2": 30.8, "lowest_plasma_frequency_eV": 1.22, "highest_plasma_frequency_eV": 2.96, "resistivity_times_mean_free_path_along_best_axis_1e-16_ohm_m2": 14.1, "resistivity_times_mean_free_path_along_worst_axis_1e-16_ohm_m2": 75.7}, "structure": {"cell": {"a": 12.551, "c": 4.002}, "sites": [["Nd", "2c", "1/3", "2/3", 0], ["Nd", "3g", 0.1842, 0, 0.5], ["Ru", "1a", 0, 0, 0], ["Ru", "3f", 0.5551, 0, 0], ["Ru", "3g", 0.7151, 0, 0.5], ["Ru", "6j", 0.1847, 0.8062, 0], ["Ru", "6k", 0.1241, 0.4918, 0.5], ["P", "3f", 0.3756, 0, 0], ["P", "3f", 0.8122, 0, 0], ["P", "6k", 0.1713, 0.6957, 0.5]], "relaxed_in": "r²SCAN", "starting_structure": "a calculated one from the Materials Project"}, "ground_state": {"method": "r²SCAN", "program": "our DFT code", "energy_above_hull_meV_per_atom": 0, "magnetic_order_without_4f_moments": "none"}, "notes_on_the_results": {"notes": ["The plasma frequency is 1.22 eV in the ab plane and 2.96 along c, with a root mean square of 1.98. On their own k-mesh, these sums have 0.43 states per eV and atom at the Fermi level.", "The resistivity times λ is 75.7 × 10⁻¹⁶ Ω m² in the ab plane and 14.1 along c, with a harmonic mean of 30.8."]}, "run_times": {"this_property": ["Our DFT code, r²SCAN single point with band energies, 5 runs (36 atoms, 160 k-points): from 48 s (bands at 28 k-points) to 4.2 min (bands at 320 k-points) on 16 vCPUs, summing to 13 min.", "BoltzTraP2, band interpolation and Boltzmann transport, 3 runs (36 atoms, 17 bands): from 3 s (28 irreducible k-points) to 5 s (120 irreducible k-points) on 4 vCPUs (AMD EPYC), summing to 12 s.", "Together these used 3.4 vCPU-hours."]}}